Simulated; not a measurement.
{"formula": "CoVTe2", "space_group": "P2_1/c", "property": "magnetic moments under pressure", "method": {"name": "r²SCAN+rVV10, from cells of slightly less and more volume with the shape and atoms relaxed, at 0 K", "program": "dft", "known_error": "In our tests of r²SCAN on three strongly magnetic metals, the net moment's fall with pressure was within 12% of the measured one in two of them, but three times too small in YFe₂, and in 29 crystals whose d ln m/d ln V was 1 or more, another meta-GGA found no magnetic order in half, and typically differed by a factor of two in the rest."}, "notes": ["Its molecules, chains or layers are only weakly bound to one another, so the modulus, and any slope per GPa, is rough.", "The values leave out spin–orbit coupling.", "The remaining notes are on the crystal's structure and ground state.", "r²SCAN+rVV10 can give a metal moments that are too large, or that the real one lacks, and can choose the wrong order.", "r²SCAN puts the magnetic metals Cr, Fe and Co too low in energy beside many of their compounds, so this crystal's energy above the hull may be too high."], "caution": "Some of these results are doubtful; see the notes after them.", "structure": {"cell": {"a": 8.13, "b": 6.304, "c": 7.93, "beta": 116.7}, "sites": [["Co", "4e", 0.113, 0.1347, 0.0569], ["V", "4e", 0.0193, 0.5286, 0.809], ["Te", "4e", 0.2175, 0.7362, 0.1397], ["Te", "4e", 0.3048, 0.2473, 0.3982]], "relaxed_in": "r²SCAN+rVV10", "starting_structure": "a calculated one from the Open Quantum Materials Database"}, "values": {"log_moment_slope_with_log_volume": 0.77, "hydrostatic_bulk_modulus_GPa": 27.4}, "ground_state": {"method": "r²SCAN+rVV10", "program": "dft", "energy_above_hull_meV_per_atom": 99, "magnetic_order": "antiferromagnetic"}, "notes_on_the_results": {"notes": ["With 2% less and more volume (steps of 0.02 in ln V), and the shape and atoms relaxed, in the same magnetic order, the pressure changes by +0.59 and −0.50 GPa, which is a bulk modulus of 27.4 GPa. Each 1% of volume changes a by 0.49%, b by 0.24% and c by 0.18%, and the angles too.", "The integral of the spin density's size, which is 1.09 μB per atom, changes by −1.62% when squeezed and by +1.48% when stretched, so d ln m/d ln V is 0.77.", "Its elastic constants didn't settle whether the structure is mechanically stable, and these results are for it with its symmetry kept."]}, "run_times": {"this_property": ["r²SCAN+rVV10 relaxation in a fixed cell, 9 runs (32 atoms, 140 k-points, spin-polarised): from 2.5 min (3 steps) to 9.2 min (4 steps) on 16 vCPUs (Intel Xeon), summing to 37 min."]}}